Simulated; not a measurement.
{"formula": "MgAgZnAl2", "space_group": "I4mm", "property": "plasma frequency and Fermi velocity", "method": {"name": "r²SCAN", "program": "The DFT code and BoltzTraP2 26.3.1", "known_error": "In our tests on 28 metals, its plasma frequencies missed the measured ones by 13% in the median and were mostly too high, most of all in the magnets Fe and FeSn, at 1.7 and 2.6 times the measured."}, "notes": ["BoltzTraP2 interpolated the bands from 1391 irreducible k-points. The sums over the Fermi surface are at 300 K, without spin–orbit coupling. The plasma frequency is Drude's, unscreened. All electrons are taken to have one mean free path λ, which isn't calculated. Correlations that make electrons heavier are left out."], "structure": {"cell": {"a": 3.845, "c": 12.273}, "sites": [["Mg", "2a", 0, 0, 0], ["Ag", "2a", 0, 0, 0.3931], ["Zn", "2a", 0, 0, 0.5998], ["Al", "4b", 0, 0.5, 0.2417]], "relaxed_in": "r²SCAN", "starting_structure": "a calculated one from the Alexandria database"}, "values": {"plasma_frequency_eV": 7.14, "rms_fermi_velocity_1e5_m_per_s": 9.65, "resistivity_times_mean_free_path_1e-16_ohm_m2": 9.91, "lowest_plasma_frequency_eV": 5.84, "highest_plasma_frequency_eV": 7.7, "resistivity_times_mean_free_path_along_best_axis_1e-16_ohm_m2": 8.85, "resistivity_times_mean_free_path_along_worst_axis_1e-16_ohm_m2": 13.0}, "ground_state": {"method": "r²SCAN", "program": "dft", "energy_above_hull_meV_per_atom": 116, "magnetic_order": "none"}, "notes_on_the_results": {"notes": ["The plasma frequency is 7.70 eV in the ab plane and 5.84 along c, with a root mean square of 7.14. On their own k-mesh, these sums have 0.38 states per eV and atom at the Fermi level.", "The resistivity times λ is 8.85 × 10⁻¹⁶ Ω m² in the ab plane and 13.0 along c, with a harmonic mean of 9.91."]}, "run_times": {"this_property": ["r²SCAN single point with band energies, 5 runs (5 atoms, 512 k-points): from 15 s (bands at 87 k-points) to 34 s (bands at 320 k-points) on 4 vCPUs (Intel Xeon), summing to 2.2 min.", "r²SCAN single point with band energies, 2 runs (5 atoms, 512 k-points): 16 s (bands at 525 k-points) and 18 s (bands at 1,391 k-points) on 16 vCPUs (Intel Xeon).", "BoltzTraP2, band interpolation and Boltzmann transport, 4 runs (5 atoms, 4 bands): from 9 s (87 irreducible k-points) to 22 s (1,391 irreducible k-points) on 4 vCPUs (AMD EPYC), summing to 53 s.", "Together these used 21 vCPU-minutes."]}}